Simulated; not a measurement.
{"formula": "KNa2SbI6", "space_group": "R3", "property": "relaxed structure and formation energy", "method": {"name": "r²SCAN+rVV10", "program": "our DFT code"}, "notes": ["A learned potential took the relaxation's first steps, and DFT finished it. No distortion of lower symmetry was looked for, except any that an order of spins or orbitals brings, so the crystal may be unstable against one.", "The values with spin–orbit coupling rest on a further run, with no atom moved. All the others leave it out. In our tests on six compounds, our DFT code and VASP differed by 0.01 eV per atom on average in the coupling's effect on the formation energy.", "The hull is built from a list of measured and predicted phases of these elements, in the same method. Most of those were relaxed by a learned potential and then loosely by DFT, which in a few left the potential's cell as it was.", "A label such as Na1 counts that element's sites, in the structure's order.", "The formation energy is relative to bcc K, bcc Na, rhombohedral Sb and solid I₂.", "Our list of phases has no other structure of this formula, so none was compared.", "The gap of a halide in r²SCAN+rVV10 is typically 25 to 35% too narrow, by our tests.", "With spin–orbit coupling a gap in r²SCAN+rVV10 is usually too narrow, so it needn't be nearer the real one than the gap without."], "structure": {"cell": {"a": 7.98, "c": 21.913}, "sites": [["K", "3a", 0, 0, 0], ["Na", "3a", 0, 0, 0.1855], ["Na", "3a", 0, 0, 0.7022], ["Sb", "3a", 0, 0, 0.5156], ["I", "9b", 0.014, 0.3408, 0.1057], ["I", "9b", 0.0585, 0.7085, 0.2666]], "relaxed_in": "r²SCAN+rVV10", "before_relaxation": {"source": "a calculated one from the Alexandria database", "space_group": "R3", "cell": {"a": 8.187, "c": 22.383}, "sites": [["K", "3a", 0, 0, 0], ["Na", "3a", 0, 0, 0.1893], ["Na", "3a", 0, 0, 0.707], ["Sb", "3a", 0, 0, 0.517], ["I", "9b", 0.0192, 0.342, 0.1088], ["I", "9b", 0.0645, 0.7067, 0.2677]]}}, "values": {"formation_energy_eV_per_atom": -1.039, "energy_above_hull_meV_per_atom": 42, "cohesive_energy_eV_per_atom": 2.51, "band_gap_eV": 2.89, "gap_is_direct": false, "least_direct_gap_eV": 2.92, "density_g_per_cm3": 3.99, "volume_Å3_per_atom": 40.28, "magnetic_order": "none", "formation_energy_with_spin_orbit_eV_per_atom": -1.023, "band_gap_with_spin_orbit_eV": 2.49, "least_direct_gap_with_spin_orbit_eV": 2.51, "dimensions_of_bonding": 3, "is_polar": true, "nearest_neighbours_Å": {"Sb–I": 3.01, "Na–I": 3.14, "K–I": 3.39}, "neighbours": {"K": "6 I (3 at 3.39 and 3 at 3.53 Å) [KI₆ octahedron, angles 82 to 103°]", "Na1": "6 I (3 at 3.14 and 3 at 3.19 Å) [NaI₆ octahedron, angles 82 to 95°]", "Na2": "6 I (3 at 3.14 and 3 at 3.27 Å) [NaI₆ octahedron, angles 78 to 98°]", "Sb": "6 I (3 at 3.01 and 3 at 3.07 Å) [SbI₆ octahedron, angles 86 to 95°]", "I1": "1 Sb at 3.07 Å, 2 Na at 3.14 and 3.19 Å and 1 K at 3.53 Å", "I2": "1 Sb at 3.01 Å, 2 Na at 3.14 and 3.27 Å and 1 K at 3.39 Å"}, "lowest_mixture_of_other_formulas": [{"formula": "K3Sb2I9", "space_group": "P2_1/c", "share_of_atoms": 0.467, "formation_energy_eV_per_atom": -0.95, "structure_is_by_analogy": true}, {"formula": "NaI", "space_group": "Fm-3m", "share_of_atoms": 0.4, "formation_energy_eV_per_atom": -1.472, "structure_is_from": "the Materials Project"}, {"formula": "SbI3", "space_group": "R-3", "share_of_atoms": 0.133, "formation_energy_eV_per_atom": -0.367, "structure_is_from": "the Materials Project"}], "energy_above_that_mixture_meV_per_atom": 42}, "notes_on_the_results": {"notes": ["Through its 6 I, Na1 shares edges with 3 Sb, and corners with 6 Na (Na–I–Na 127 to 145°). Through its 6 I, Na2 shares a face with 1 Sb, and corners with 6 Na (Na–I–Na 127 to 145°) and 3 Sb. Through its 6 I, Sb shares a face with 1 Na, edges with 3 Na, and corners with 3 Na. That count leaves out K.", "No moments survive from a start with parallel spins.", "The band gap is indirect, from a point near k = (0.3, −0.26, 0.17) to the zone-boundary point k = (0.5, 0, 0.5). At their nearest, the two edges' k-points lie 0.28 Å⁻¹ apart. The least direct gap lies at a point near k = (0.38, −0.14, 0.2). Here k is in the reciprocal axes of the conventional cell."], "on_the_method": {"known_error": "On compounds with a large volume per atom in our tests, it missed measured formation enthalpies by 0.06 eV per atom and volumes by 1.7% on average. Its competing phases and elements may have used any of our builds. Put on one zero, their energies agreed within 0.13 meV per atom in nine of ten, but about one magnetic run in fifty ended in another state."}}, "run_times": {"relaxation_and_ground_state": ["The learned potential PET-MAD, first guess at the structure, which DFT may not use (10 atoms): 11 s on 4 vCPUs (AMD EPYC).", "Our DFT code, r²SCAN+rVV10 single point, 2 runs (10 atoms): 10 s (16 k-points) and 32 s (25 k-points, spin-polarised) on 4 vCPUs (Intel Xeon).", "Our DFT code, r²SCAN+rVV10 relaxation (10 atoms, 25 k-points, 7 steps): 35 s on 4 vCPUs (Intel Xeon).", "Our DFT code, r²SCAN+rVV10 relaxation (10 atoms, 100 k-points, 2 steps): 13 s on 16 vCPUs (Intel Xeon).", "Our DFT code, r²SCAN+rVV10 single point with band energies, 3 runs (10 atoms, 3×3×3 k-mesh): from 5 s (bands at 42 k-points) to 24 s (bands at 73 k-points) on 16 vCPUs, summing to 48 s.", "Our DFT code, r²SCAN+rVV10+SOC single point with band energies, 2 runs (10 atoms, 16 k-points): 7 s (bands at 11 k-points) and 13 s (with a search for the band edges over many further k-points) on 16 vCPUs.", "Together these used 27 vCPU-minutes."]}}